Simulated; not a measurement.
{"material": "amorphous Al₀.₆Sn₀.₄O₁.₀₃N₀.₄₄ on GaN", "family": "amorphous insulators on GaN and silicon carbide", "design": {"channel": "GaN", "host": "Al", "guest": "Sn", "share": 0.4, "nitrogen": 0.3}, "what": "one periodic stack of amorphous Al₀.₆Sn₀.₄O₁.₀₃N₀.₄₄ and GaN(0001), with two interfaces", "formula": "Al32Ga120Sn21H18N146O60", "method": "Quenched from the melt with the learned potential PET-MAD, and partly relaxed in r²SCAN with the channel's inner planes held. The barriers use this stack's line-up, HSE06 edges for the channel, and dielectric-dependent PBE0 edges for the vibrating glass. The channel is two mirrored halves, whose backs are capped with hydrogen and face each other across a gap.", "check_against_measurements": {"summary": "Barriers for holes were compared with 18 photoemission values from three groups, mostly of simple oxides on GaN. A change of insulator within one group's values was 0.63 eV off, against 1.03 eV for predicting no change, but among the metal oxides alone it was hardly better than predicting no change. Barriers for electrons failed the same check (1.6 eV off, no better than no change), and oxynitrides, the interface's own dipole and the other properties are unchecked.", "properties": {"barrier for holes": {"bar": "missed, with an error in a change of 0.63 eV, where 0.5 was allowed and predicting no change gives 1.03", "least_change_taken_as_resolved": "0.65 eV"}}, "failed": {"barrier for electrons": "an error in a change of 1.63 eV, against a bar of 0.50 and 1.60 for predicting no change"}}, "caveats": ["By our own rule, a cell is partly crystallised if its cations' strongest Bragg peak is over half a perfect crystal's. Glassy ones have 0.15 to 0.4 of it, and some lie between.", "The hybrid's gaps of these glasses can miss those of real films by about 2 eV either way. Silica's is 9.9 eV against a measured 8.9 (Afanas'ev and Stesmans, 2000), and MgO's barriers on GaN are 2.3 eV for holes and 0.1 for electrons, against a measured 1.2 and 2.8 (Supardan and colleagues, 2019)."], "caution": "Some of these results are doubtful; see the notes after them.", "against_photoemission": "This very pair wasn't compared. In the check's Al₂O₃ on GaN, the insulator's conduction edge over the channel's valence edge is 0.13 eV above the median of 3 series of measurements (whose values span 0.8 eV), and the barrier for holes is within 0.1 eV of the median of 2 series of measurements (whose values span 0.8 eV). In the check's Al₀.₆₄Ti₀.₃₆O₁.₆₈ on GaN, the insulator's conduction edge over the channel's valence edge is 1.55 eV above one group's measured value, and the barrier for holes is 0.66 eV above one group's measured value. Nitrogen moves the valence edge, and this design may miss by another amount.", "quench_ps": 13.8, "partly_crystallised": false, "strongest_bragg_peak_of_the_cations": 0.219, "barriers_ev": {"electrons": null, "holes": null}, "r2scan_gap_at_one_k_point_ev": 0.136, "largest_force_left_ev_angstrom": 0.468, "structure_from_learned_potential": {"lattice_angstrom": [[9.567, 5.524, 0.0], [-9.567, 5.524, 0.0], [0.0, 0.0, 48.039]], "sites_fractional": [["Ga", 0.0035, 0.4981, 0.5846], ["Ga", 0.1609, 0.8312, 0.5807], ["Ga", 0.0041, 0.0039, 0.5843], ["Ga", 0.1674, 0.3246, 0.584], ["Ga", 0.3302, 0.6632, 0.5824], ["Ga", 0.3385, 0.1603, 0.5847], ["Ga", 0.4951, 0.4962, 0.5849], ["Ga", 0.667, 0.8316, 0.5817], ["Ga", 0.4988, 0.9974, 0.5807], ["Ga", 0.667, 0.3338, 0.5859], ["Ga", 0.8353, 0.6684, 0.5837], ["Ga", 0.8342, 0.171, 0.5819], ["N", 0.1642, 0.6643, 0.57], ["N", 0.3323, 0.9958, 0.5696], ["N", 0.1744, 0.1641, 0.5701], ["N", 0.3314, 0.4972, 0.5711], ["N", 0.499, 0.8295, 0.5701], ["N", 0.5005, 0.3325, 0.5722], ["N", 0.6646, 0.6622, 0.5713], ["N", 0.8335, 0.0005, 0.5707], ["N", 0.6641, 0.1674, 0.5703], ["N", 0.8359, 0.5001, 0.5724], ["N", 0.9963, 0.8341, 0.57], ["N", 0.0044, 0.3342, 0.5702], ["Ga", 0.1658, 0.6656, 0.5293], ["Ga", 0.333, 0.0004, 0.529], ["Ga", 0.1678, 0.1664, 0.5299], ["Ga", 0.333, 0.499, 0.53], ["Ga", 0.4997, 0.8325, 0.5291], ["Ga", 0.5, 0.3331, 0.5306], ["Ga", 0.6662, 0.6654, 0.5299], ["Ga", 0.8342, 0.0004, 0.5297], ["Ga", 0.6668, 0.1677, 0.5295], ["Ga", 0.8339, 0.4998, 0.5305], ["Ga", 0.999, 0.8338, 0.5294], ["Ga", 0.0013, 0.3341, 0.5297], ["N", 0.0, 0.5, 0.5167], ["N", 0.1667, 0.8333, 0.5167], ["N", 0.0, 0.0, 0.5167], ["N", 0.1667, 0.3333, 0.5167], ["N", 0.3333, 0.6667, 0.5167], ["N", 0.3333, 0.1667, 0.5167], ["N", 0.5, 0.5, 0.5167], ["N", 0.6667, 0.8333, 0.5167], ["N", 0.5, 0.0, 0.5167], ["N", 0.6667, 0.3333, 0.5167], ["N", 0.8333, 0.6667, 0.5167], ["N", 0.8333, 0.1667, 0.5167], ["Ga", 0.0, 0.5, 0.4759], ["Ga", 0.1667, 0.8333, 0.4759], ["Ga", 0.0, 0.0, 0.4759], ["Ga", 0.1667, 0.3333, 0.4759], ["Ga", 0.3333, 0.6667, 0.4759], ["Ga", 0.3333, 0.1667, 0.4759], ["Ga", 0.5, 0.5, 0.4759], ["Ga", 0.6667, 0.8333, 0.4759], ["Ga", 0.5, 0.0, 0.4759], ["Ga", 0.6667, 0.3333, 0.4759], ["Ga", 0.8333, 0.6667, 0.4759], ["Ga", 0.8333, 0.1667, 0.4759], ["N", 0.1667, 0.6667, 0.4626], ["N", 0.3333, 1.0, 0.4626], ["N", 0.1667, 0.1667, 0.4626], ["N", 0.3333, 0.5, 0.4626], ["N", 0.5, 0.8333, 0.4626], ["N", 0.5, 0.3333, 0.4626], ["N", 0.6667, 0.6667, 0.4626], ["N", 0.8333, 1.0, 0.4626], ["N", 0.6667, 0.1667, 0.4626], ["N", 0.8333, 0.5, 0.4626], ["N", 0.0, 0.8333, 0.4626], ["N", 1.0, 0.3333, 0.4626], ["Ga", 0.1667, 0.6667, 0.4219], ["Ga", 0.3333, 1.0, 0.4219], ["Ga", 0.1667, 0.1667, 0.4219], ["Ga", 0.3333, 0.5, 0.4219], ["Ga", 0.5, 0.8333, 0.4219], ["Ga", 0.5, 0.3333, 0.4219], ["Ga", 0.6667, 0.6667, 0.4219], ["Ga", 0.8333, 1.0, 0.4219], ["Ga", 0.6667, 0.1667, 0.4219], ["Ga", 0.8333, 0.5, 0.4219], ["Ga", 0.0, 0.8333, 0.4219], ["Ga", 1.0, 0.3333, 0.4219], ["N", 0.0, 0.5, 0.4085], ["N", 0.1667, 0.8333, 0.4085], ["N", 0.0, 0.0, 0.4085], ["N", 0.1667, 0.3333, 0.4085], ["N", 0.3333, 0.6667, 0.4085], ["N", 0.3333, 0.1667, 0.4085], ["N", 0.5, 0.5, 0.4085], ["N", 0.6667, 0.8333, 0.4085], ["N", 0.5, 0.0, 0.4085], ["N", 0.6667, 0.3333, 0.4085], ["N", 0.8333, 0.6667, 0.4085], ["N", 0.8333, 0.1667, 0.4085], ["Ga", 0.0, 0.5, 0.3678], ["Ga", 0.1667, 0.8333, 0.3678], ["Ga", 0.0, 0.0, 0.3678], ["Ga", 0.1667, 0.3333, 0.3678], ["Ga", 0.3333, 0.6667, 0.3678], ["Ga", 0.3333, 0.1667, 0.3678], ["Ga", 0.5, 0.5, 0.3678], ["Ga", 0.6667, 0.8333, 0.3678], ["Ga", 0.5, 0.0, 0.3678], ["Ga", 0.6667, 0.3333, 0.3678], ["Ga", 0.8333, 0.6667, 0.3678], ["Ga", 0.8333, 0.1667, 0.3678], ["N", 0.1667, 0.6667, 0.3545], ["N", 0.3333, 1.0, 0.3545], ["N", 0.1667, 0.1667, 0.3545], ["N", 0.3333, 0.5, 0.3545], ["N", 0.5, 0.8333, 0.3545], ["N", 0.5, 0.3333, 0.3545], ["N", 0.6667, 0.6667, 0.3545], ["N", 0.8333, 1.0, 0.3545], ["N", 0.6667, 0.1667, 0.3545], ["N", 0.8333, 0.5, 0.3545], ["N", 0.0, 0.8333, 0.3545], ["N", 1.0, 0.3333, 0.3545], ["H", 0.3333, 1.0, 0.3332], ["H", 0.1667, 0.1667, 0.3332], ["H", 0.3333, 0.5, 0.3332], ["H", 0.5, 0.8333, 0.3332], ["H", 0.6667, 0.6667, 0.3332], ["H", 0.6667, 0.1667, 0.3332], ["H", 0.8333, 0.5, 0.3332], ["H", 0.0, 0.8333, 0.3332], ["H", 1.0, 0.3333, 0.3332], ["Ga", 0.996, 0.493, 0.0006], ["Ga", 0.1631, 0.8308, 0.9992], ["Ga", 0.0049, 0.0036, 0.0013], ["Ga", 0.169, 0.3376, 0.0016], ["Ga", 0.3325, 0.6665, 0.0035], ["Ga", 0.3361, 0.1671, 0.9998], ["Ga", 0.5025, 0.5071, 0.9974], ["Ga", 0.6748, 0.8364, 0.001], ["Ga", 0.5031, 0.9991, 0.0003], ["Ga", 0.6662, 0.3317, 0.0029], ["Ga", 0.8346, 0.6645, 0.0044], ["Ga", 0.8372, 0.1662, 0.9989], ["N", 0.1617, 0.6646, 0.0127], ["N", 0.3335, 0.998, 0.0117], ["N", 0.1725, 0.1699, 0.0132], ["N", 0.3374, 0.5018, 0.0138], ["N", 0.5038, 0.8344, 0.0137], ["N", 0.4993, 0.3368, 0.0118], ["N", 0.6672, 0.6665, 0.014], ["N", 0.8385, 0.0031, 0.0137], ["N", 0.6683, 0.1643, 0.0134], ["N", 0.8338, 0.4967, 0.0147], ["N", 0.0022, 0.8352, 0.0135], ["N", 0.9996, 0.3311, 0.0141], ["Ga", 0.1652, 0.6663, 0.0543], ["Ga", 0.3335, 0.9998, 0.0538], ["Ga", 0.1676, 0.1673, 0.0543], ["Ga", 0.3345, 0.4998, 0.0545], ["Ga", 0.5013, 0.8341, 0.0546], ["Ga", 0.4994, 0.3345, 0.0538], ["Ga", 0.6654, 0.6662, 0.0546], ["Ga", 0.834, 0.0009, 0.0544], ["Ga", 0.6675, 0.1658, 0.0543], ["Ga", 0.8339, 0.4992, 0.0552], ["Ga", 0.0011, 0.8344, 0.0547], ["Ga", 0.9994, 0.3326, 0.0545], ["N", 0.0, 0.5, 0.0674], ["N", 0.1667, 0.8333, 0.0674], ["N", 0.0, 0.0, 0.0674], ["N", 0.1667, 0.3333, 0.0674], ["N", 0.3333, 0.6667, 0.0674], ["N", 0.3333, 0.1667, 0.0674], ["N", 0.5, 0.5, 0.0674], ["N", 0.6667, 0.8333, 0.0674], ["N", 0.5, 0.0, 0.0674], ["N", 0.6667, 0.3333, 0.0674], ["N", 0.8333, 0.6667, 0.0674], ["N", 0.8333, 0.1667, 0.0674], ["Ga", 0.0, 0.5, 0.1081], ["Ga", 0.1667, 0.8333, 0.1081], ["Ga", 0.0, 0.0, 0.1081], ["Ga", 0.1667, 0.3333, 0.1081], ["Ga", 0.3333, 0.6667, 0.1081], ["Ga", 0.3333, 0.1667, 0.1081], ["Ga", 0.5, 0.5, 0.1081], ["Ga", 0.6667, 0.8333, 0.1081], ["Ga", 0.5, 0.0, 0.1081], ["Ga", 0.6667, 0.3333, 0.1081], ["Ga", 0.8333, 0.6667, 0.1081], ["Ga", 0.8333, 0.1667, 0.1081], ["N", 0.1667, 0.6667, 0.1215], ["N", 0.3333, 1.0, 0.1215], ["N", 0.1667, 0.1667, 0.1215], ["N", 0.3333, 0.5, 0.1215], ["N", 0.5, 0.8333, 0.1215], ["N", 0.5, 0.3333, 0.1215], ["N", 0.6667, 0.6667, 0.1215], ["N", 0.8333, 1.0, 0.1215], ["N", 0.6667, 0.1667, 0.1215], ["N", 0.8333, 0.5, 0.1215], ["N", 0.0, 0.8333, 0.1215], ["N", 1.0, 0.3333, 0.1215], ["Ga", 0.1667, 0.6667, 0.1622], ["Ga", 0.3333, 1.0, 0.1622], ["Ga", 0.1667, 0.1667, 0.1622], ["Ga", 0.3333, 0.5, 0.1622], ["Ga", 0.5, 0.8333, 0.1622], ["Ga", 0.5, 0.3333, 0.1622], ["Ga", 0.6667, 0.6667, 0.1622], ["Ga", 0.8333, 1.0, 0.1622], ["Ga", 0.6667, 0.1667, 0.1622], ["Ga", 0.8333, 0.5, 0.1622], ["Ga", 0.0, 0.8333, 0.1622], ["Ga", 1.0, 0.3333, 0.1622], ["N", 0.0, 0.5, 0.1755], ["N", 0.1667, 0.8333, 0.1755], ["N", 0.0, 0.0, 0.1755], ["N", 0.1667, 0.3333, 0.1755], ["N", 0.3333, 0.6667, 0.1755], ["N", 0.3333, 0.1667, 0.1755], ["N", 0.5, 0.5, 0.1755], ["N", 0.6667, 0.8333, 0.1755], ["N", 0.5, 0.0, 0.1755], ["N", 0.6667, 0.3333, 0.1755], ["N", 0.8333, 0.6667, 0.1755], ["N", 0.8333, 0.1667, 0.1755], ["Ga", 0.0, 0.5, 0.2163], ["Ga", 0.1667, 0.8333, 0.2163], ["Ga", 0.0, 0.0, 0.2163], ["Ga", 0.1667, 0.3333, 0.2163], ["Ga", 0.3333, 0.6667, 0.2163], ["Ga", 0.3333, 0.1667, 0.2163], ["Ga", 0.5, 0.5, 0.2163], ["Ga", 0.6667, 0.8333, 0.2163], ["Ga", 0.5, 0.0, 0.2163], ["Ga", 0.6667, 0.3333, 0.2163], ["Ga", 0.8333, 0.6667, 0.2163], ["Ga", 0.8333, 0.1667, 0.2163], ["N", 0.1667, 0.6667, 0.2296], ["N", 0.3333, 1.0, 0.2296], ["N", 0.1667, 0.1667, 0.2296], ["N", 0.3333, 0.5, 0.2296], ["N", 0.5, 0.8333, 0.2296], ["N", 0.5, 0.3333, 0.2296], ["N", 0.6667, 0.6667, 0.2296], ["N", 0.8333, 1.0, 0.2296], ["N", 0.6667, 0.1667, 0.2296], ["N", 0.8333, 0.5, 0.2296], ["N", 0.0, 0.8333, 0.2296], ["N", 1.0, 0.3333, 0.2296], ["H", 0.3333, 1.0, 0.2508], ["H", 0.1667, 0.1667, 0.2508], ["H", 0.3333, 0.5, 0.2508], ["H", 0.5, 0.8333, 0.2508], ["H", 0.6667, 0.6667, 0.2508], ["H", 0.6667, 0.1667, 0.2508], ["H", 0.8333, 0.5, 0.2508], ["H", 0.0, 0.8333, 0.2508], ["H", 1.0, 0.3333, 0.2508], ["Al", 0.3375, 0.357, 0.8038], ["N", 0.0431, 0.8546, 0.7818], ["O", 0.0213, 0.0223, 0.9621], ["O", 0.3509, 0.2961, 0.6662], ["Sn", 0.506, 0.8562, 0.8864], ["Al", 0.3013, 0.8182, 0.6324], ["O", 0.0134, 0.1708, 0.9182], ["O", 0.3798, 0.5877, 0.7385], ["Al", 0.8358, 0.3444, 0.844], ["O", 0.6673, 0.3149, 0.9638], ["Al", 0.9762, 0.5999, 0.6966], ["O", 0.9118, 0.0997, 0.767], ["Al", 0.7058, 0.6852, 0.9474], ["O", 0.4626, 0.7233, 0.9191], ["O", 0.6128, 0.5393, 0.7229], ["O", 0.7538, 0.0584, 0.8066], ["O", 0.3387, 0.9043, 0.664], ["N", 0.3286, 0.543, 0.6734], ["O", 0.9839, 0.0087, 0.7186], ["N", 0.1644, 0.3503, 0.9622], ["Al", 0.9259, 0.2839, 0.6983], ["Sn", 0.5396, 0.6521, 0.7864], ["Al", 0.6385, 0.4528, 0.8033], ["Al", 0.6759, 0.1694, 0.948], ["Sn", 0.9196, 0.4542, 0.7727], ["O", 0.0549, 0.7554, 0.6737], ["O", 0.8741, 0.8343, 0.6796], ["N", 0.4648, 0.3136, 0.822], ["O", 0.3195, 0.3684, 0.9175], ["O", 0.6263, 0.6017, 0.6691], ["O", 0.8265, 0.6445, 0.9658], ["N", 0.5128, 0.9943, 0.9582], ["N", 0.5912, 0.8321, 0.7679], ["N", 0.7573, 0.472, 0.8394], ["N", 0.1651, 0.3018, 0.6235], ["Sn", 0.2254, 0.5145, 0.7101], ["N", 0.627, 0.1972, 0.8511], ["O", 0.3834, 0.6997, 0.8626], ["Al", 0.4426, 0.1403, 0.8301], ["O", 0.865, 0.8243, 0.9267], ["Sn", 0.5934, 0.1193, 0.7102], ["O", 0.4481, 0.1519, 0.6875], ["N", 0.9448, 0.83, 0.7717], ["N", 0.9234, 0.2003, 0.8549], ["O", 0.0174, 0.2902, 0.667], ["O", 0.0572, 0.3332, 0.7249], ["Al", 0.2553, 0.9337, 0.8799], ["O", 0.4771, 0.9668, 0.6207], ["N", 0.8575, 0.6066, 0.8474], ["O", 0.6227, 0.1163, 0.6638], ["O", 0.7081, 0.2563, 0.9153], ["Al", 0.5888, 0.1888, 0.7721], ["O", 0.1598, 0.751, 0.8779], ["O", 0.681, 0.813, 0.7081], ["N", 0.8357, 0.1666, 0.9579], ["O", 0.6676, 0.3349, 0.6245], ["O", 0.8929, 0.6831, 0.7153], ["Sn", 0.7498, 0.7114, 0.846], ["O", 0.3009, 0.0197, 0.8486], ["O", 0.3009, 0.6658, 0.6217], ["Sn", 0.4657, 0.3665, 0.7363], ["N", 0.2695, 0.2443, 0.7238], ["Al", 0.0623, 0.5858, 0.8953], ["O", 0.8323, 0.6998, 0.6231], ["N", 0.1559, 0.6499, 0.7082], ["O", 0.6608, 0.1051, 0.7532], ["Sn", 0.6705, 0.9977, 0.6385], ["O", 0.694, 0.3686, 0.7801], ["Sn", 0.2909, 0.527, 0.9367], ["Al", 0.5105, 0.8193, 0.9517], ["Al", 0.2595, 0.8361, 0.6975], ["O", 0.5065, 0.5256, 0.6239], ["Al", 0.2778, 0.1297, 0.6961], ["O", 0.3445, 0.6869, 0.9648], ["N", 0.4322, 0.9953, 0.8987], ["O", 0.6517, 0.819, 0.6224], ["Al", 0.0208, 0.8148, 0.9314], ["Sn", 0.5114, 0.4626, 0.9045], ["N", 0.831, 0.1761, 0.6214], ["Sn", 0.0127, 0.86, 0.6442], ["Sn", 0.5151, 0.7841, 0.7294], ["N", 0.1623, 0.2494, 0.7897], ["O", 0.9643, 0.455, 0.9613], ["O", 0.2319, 0.3966, 0.8595], ["O", 0.5153, 0.2115, 0.7408], ["Sn", 0.8228, 0.34, 0.6453], ["O", 0.1712, 0.9565, 0.9117], ["O", 0.7211, 0.9769, 0.9021], ["Sn", 0.8151, 0.4826, 0.9418], ["Al", 0.8082, 0.0206, 0.8677], ["Al", 0.581, 0.1812, 0.8886], ["O", 0.0094, 0.483, 0.6253], ["O", 0.6952, 0.5501, 0.9215], ["Al", 0.2284, 0.1783, 0.6404], ["Al", 0.0014, 0.325, 0.9425], ["Al", 0.8348, 0.9719, 0.6965], ["O", 0.7881, 0.1133, 0.7073], ["N", 0.0327, 0.0299, 0.6232], ["Al", 0.3814, 0.5504, 0.8515], ["O", 0.1559, 0.8255, 0.6196], ["Al", 0.5717, 0.3891, 0.8537], ["Al", 0.0164, 0.8673, 0.7044], ["O", 0.1546, 0.8416, 0.9591], ["O", 0.5125, 0.2987, 0.8865], ["Sn", 0.0727, 0.6496, 0.8369], ["N", 0.9142, 0.3547, 0.8081], ["Sn", 0.1781, 0.4716, 0.643], ["N", 0.6921, 0.6417, 0.806], ["N", 0.6793, 0.835, 0.9607], ["Al", 0.7299, 0.6726, 0.7004], ["O", 0.3279, 0.1522, 0.9579], ["O", 0.354, 0.1372, 0.6247], ["O", 0.1554, 0.0474, 0.6685], ["N", 0.9923, 0.4726, 0.8647], ["O", 0.2001, 0.9463, 0.7127], ["Al", 0.7326, 0.0146, 0.7713], ["Al", 0.6691, 0.673, 0.6351], ["N", 0.1095, 0.461, 0.9128], ["Sn", 0.979, 0.2112, 0.811], ["O", 0.446, 0.9062, 0.7136], ["Al", 0.0727, 0.3609, 0.8738], ["Al", 0.4495, 0.0911, 0.6516], ["O", 0.6297, 0.9439, 0.8526], ["Al", 0.9753, 0.1549, 0.6393], ["O", 0.5125, 0.0822, 0.8026], ["N", 0.5497, 0.5491, 0.8648], ["O", 0.8319, 0.0215, 0.6617], ["Sn", 0.0946, 0.1824, 0.7478], ["Sn", 0.1788, 0.1927, 0.9414], ["Sn", 0.8442, 0.997, 0.9376], ["Al", 0.6312, 0.0637, 0.828], ["O", 0.8602, 0.9022, 0.858], ["O", 0.9736, 0.6395, 0.9193], ["O", 0.3827, 0.5354, 0.814], ["O", 0.4733, 0.4393, 0.7754], ["N", 0.8638, 0.4063, 0.6869], ["Al", 0.4448, 0.4742, 0.6608], ["O", 0.5198, 0.5491, 0.9584], ["Sn", 0.3369, 0.9859, 0.9394]]}, "structure_after_r2scan": {"lattice_angstrom": [[9.567, 5.524, 0.0], [-9.567, 5.524, 0.0], [0.0, 0.0, 48.039]], "sites_fractional": [["Ga", 0.0023, 0.4989, 0.5846], ["Ga", 0.1605, 0.8332, 0.581], ["Ga", 0.0019, 0.0028, 0.5851], ["Ga", 0.165, 0.3249, 0.584], ["Ga", 0.3284, 0.6643, 0.5833], ["Ga", 0.3371, 0.1611, 0.5854], ["Ga", 0.4943, 0.4989, 0.5851], ["Ga", 0.665, 0.8338, 0.5817], ["Ga", 0.4956, 0.9959, 0.5813], ["Ga", 0.6676, 0.3379, 0.5852], ["Ga", 0.8344, 0.6703, 0.5843], ["Ga", 0.8332, 0.1716, 0.5828], ["N", 0.1633, 0.6657, 0.5699], ["N", 0.3321, 0.9982, 0.5694], ["N", 0.1725, 0.1636, 0.5702], ["N", 0.3299, 0.4986, 0.5711], ["N", 0.4965, 0.8292, 0.5696], ["N", 0.4988, 0.3342, 0.5722], ["N", 0.6638, 0.6643, 0.571], ["N", 0.8327, 0.0018, 0.5706], ["N", 0.662, 0.1675, 0.5707], ["N", 0.8368, 0.5038, 0.5716], ["N", 0.9955, 0.835, 0.5698], ["N", 0.002, 0.3342, 0.5699], ["Ga", 0.1657, 0.6658, 0.5296], ["Ga", 0.3332, 0.0008, 0.5293], ["Ga", 0.1677, 0.1662, 0.5302], ["Ga", 0.3328, 0.4995, 0.5303], ["Ga", 0.4992, 0.8323, 0.5293], ["Ga", 0.4995, 0.3333, 0.5309], ["Ga", 0.6663, 0.6657, 0.5302], ["Ga", 0.8342, 0.0007, 0.53], ["Ga", 0.6664, 0.1675, 0.53], ["Ga", 0.8344, 0.5009, 0.5306], ["Ga", 0.9987, 0.8339, 0.5297], ["Ga", 0.0009, 0.3339, 0.5298], ["N", 0.0, 0.5, 0.5167], ["N", 0.1667, 0.8333, 0.5167], ["N", 0.0, 0.0, 0.5167], ["N", 0.1667, 0.3333, 0.5167], ["N", 0.3333, 0.6667, 0.5167], ["N", 0.3333, 0.1667, 0.5167], ["N", 0.5, 0.5, 0.5167], ["N", 0.6667, 0.8333, 0.5167], ["N", 0.5, 0.0, 0.5167], ["N", 0.6667, 0.3333, 0.5167], ["N", 0.8333, 0.6667, 0.5167], ["N", 0.8333, 0.1667, 0.5167], ["Ga", 0.0, 0.5, 0.4759], ["Ga", 0.1667, 0.8333, 0.4759], ["Ga", 0.0, 0.0, 0.4759], ["Ga", 0.1667, 0.3333, 0.4759], ["Ga", 0.3333, 0.6667, 0.4759], ["Ga", 0.3333, 0.1667, 0.4759], ["Ga", 0.5, 0.5, 0.4759], ["Ga", 0.6667, 0.8333, 0.4759], ["Ga", 0.5, 0.0, 0.4759], ["Ga", 0.6667, 0.3333, 0.4759], ["Ga", 0.8333, 0.6667, 0.4759], ["Ga", 0.8333, 0.1667, 0.4759], ["N", 0.1667, 0.6667, 0.4626], ["N", 0.3333, 1.0, 0.4626], ["N", 0.1667, 0.1667, 0.4626], ["N", 0.3333, 0.5, 0.4626], ["N", 0.5, 0.8333, 0.4626], ["N", 0.5, 0.3333, 0.4626], ["N", 0.6667, 0.6667, 0.4626], ["N", 0.8333, 1.0, 0.4626], ["N", 0.6667, 0.1667, 0.4626], ["N", 0.8333, 0.5, 0.4626], ["N", 0.0, 0.8333, 0.4626], ["N", 1.0, 0.3333, 0.4626], ["Ga", 0.1667, 0.6667, 0.4219], ["Ga", 0.3333, 1.0, 0.4219], ["Ga", 0.1667, 0.1667, 0.4219], ["Ga", 0.3333, 0.5, 0.4219], ["Ga", 0.5, 0.8333, 0.4219], ["Ga", 0.5, 0.3333, 0.4219], ["Ga", 0.6667, 0.6667, 0.4219], ["Ga", 0.8333, 1.0, 0.4219], ["Ga", 0.6667, 0.1667, 0.4219], ["Ga", 0.8333, 0.5, 0.4219], ["Ga", 0.0, 0.8333, 0.4219], ["Ga", 1.0, 0.3333, 0.4219], ["N", 0.0, 0.5, 0.4085], ["N", 0.1667, 0.8333, 0.4085], ["N", 0.0, 0.0, 0.4085], ["N", 0.1667, 0.3333, 0.4085], ["N", 0.3333, 0.6667, 0.4085], ["N", 0.3333, 0.1667, 0.4085], ["N", 0.5, 0.5, 0.4085], ["N", 0.6667, 0.8333, 0.4085], ["N", 0.5, 0.0, 0.4085], ["N", 0.6667, 0.3333, 0.4085], ["N", 0.8333, 0.6667, 0.4085], ["N", 0.8333, 0.1667, 0.4085], ["Ga", 0.0, 0.5, 0.3678], ["Ga", 0.1667, 0.8333, 0.3678], ["Ga", 0.0, 0.0, 0.3678], ["Ga", 0.1667, 0.3333, 0.3678], ["Ga", 0.3333, 0.6667, 0.3678], ["Ga", 0.3333, 0.1667, 0.3678], ["Ga", 0.5, 0.5, 0.3678], ["Ga", 0.6667, 0.8333, 0.3678], ["Ga", 0.5, 0.0, 0.3678], ["Ga", 0.6667, 0.3333, 0.3678], ["Ga", 0.8333, 0.6667, 0.3678], ["Ga", 0.8333, 0.1667, 0.3678], ["N", 0.1667, 0.6667, 0.3545], ["N", 0.3333, 1.0, 0.3545], ["N", 0.1667, 0.1667, 0.3545], ["N", 0.3333, 0.5, 0.3545], ["N", 0.5, 0.8333, 0.3545], ["N", 0.5, 0.3333, 0.3545], ["N", 0.6667, 0.6667, 0.3545], ["N", 0.8333, 1.0, 0.3545], ["N", 0.6667, 0.1667, 0.3545], ["N", 0.8333, 0.5, 0.3545], ["N", 0.0, 0.8333, 0.3545], ["N", 1.0, 0.3333, 0.3545], ["H", 0.3333, 1.0, 0.3332], ["H", 0.1667, 0.1667, 0.3332], ["H", 0.3333, 0.5, 0.3332], ["H", 0.5, 0.8333, 0.3332], ["H", 0.6667, 0.6667, 0.3332], ["H", 0.6667, 0.1667, 0.3332], ["H", 0.8333, 0.5, 0.3332], ["H", 0.0, 0.8333, 0.3332], ["H", 1.0, 0.3333, 0.3332], ["Ga", 0.9935, 0.4932, 0.9987], ["Ga", 0.1639, 0.8313, 0.9992], ["Ga", 0.0042, 0.004, 0.0006], ["Ga", 0.1703, 0.3395, 0.9989], ["Ga", 0.331, 0.6637, 0.0028], ["Ga", 0.334, 0.1674, 0.0002], ["Ga", 0.5046, 0.5071, 0.9993], ["Ga", 0.6713, 0.8349, 0.0002], ["Ga", 0.502, 0.002, 0.0007], ["Ga", 0.6651, 0.3336, 0.0029], ["Ga", 0.8355, 0.6672, 0.0031], ["Ga", 0.8364, 0.1676, 0.9986], ["N", 0.1605, 0.6633, 0.0125], ["N", 0.3324, 0.9985, 0.0128], ["N", 0.17, 0.1712, 0.0131], ["N", 0.3359, 0.5003, 0.0141], ["N", 0.5015, 0.8345, 0.0137], ["N", 0.498, 0.3351, 0.0132], ["N", 0.6711, 0.6706, 0.0148], ["N", 0.8368, 0.0026, 0.0133], ["N", 0.6686, 0.1665, 0.0139], ["N", 0.8338, 0.4994, 0.0143], ["N", 0.003, 0.8367, 0.0136], ["N", 0.0009, 0.3334, 0.0133], ["Ga", 0.1648, 0.6659, 0.0537], ["Ga", 0.3332, 0.9997, 0.0538], ["Ga", 0.1672, 0.168, 0.0537], ["Ga", 0.3335, 0.4991, 0.0542], ["Ga", 0.5009, 0.8339, 0.0542], ["Ga", 0.4991, 0.3339, 0.054], ["Ga", 0.6667, 0.6672, 0.0546], ["Ga", 0.8337, 0.0006, 0.0538], ["Ga", 0.6675, 0.1662, 0.0542], ["Ga", 0.8342, 0.4999, 0.0546], ["Ga", 0.0008, 0.8344, 0.0542], ["Ga", 0.0001, 0.3332, 0.0536], ["N", 0.0, 0.5, 0.0674], ["N", 0.1667, 0.8333, 0.0674], ["N", 0.0, 0.0, 0.0674], ["N", 0.1667, 0.3333, 0.0674], ["N", 0.3333, 0.6667, 0.0674], ["N", 0.3333, 0.1667, 0.0674], ["N", 0.5, 0.5, 0.0674], ["N", 0.6667, 0.8333, 0.0674], ["N", 0.5, 0.0, 0.0674], ["N", 0.6667, 0.3333, 0.0674], ["N", 0.8333, 0.6667, 0.0674], ["N", 0.8333, 0.1667, 0.0674], ["Ga", 0.0, 0.5, 0.1081], ["Ga", 0.1667, 0.8333, 0.1081], ["Ga", 0.0, 0.0, 0.1081], ["Ga", 0.1667, 0.3333, 0.1081], ["Ga", 0.3333, 0.6667, 0.1081], ["Ga", 0.3333, 0.1667, 0.1081], ["Ga", 0.5, 0.5, 0.1081], ["Ga", 0.6667, 0.8333, 0.1081], ["Ga", 0.5, 0.0, 0.1081], ["Ga", 0.6667, 0.3333, 0.1081], ["Ga", 0.8333, 0.6667, 0.1081], ["Ga", 0.8333, 0.1667, 0.1081], ["N", 0.1667, 0.6667, 0.1215], ["N", 0.3333, 1.0, 0.1215], ["N", 0.1667, 0.1667, 0.1215], ["N", 0.3333, 0.5, 0.1215], ["N", 0.5, 0.8333, 0.1215], ["N", 0.5, 0.3333, 0.1215], ["N", 0.6667, 0.6667, 0.1215], ["N", 0.8333, 1.0, 0.1215], ["N", 0.6667, 0.1667, 0.1215], ["N", 0.8333, 0.5, 0.1215], ["N", 0.0, 0.8333, 0.1215], ["N", 1.0, 0.3333, 0.1215], ["Ga", 0.1667, 0.6667, 0.1622], ["Ga", 0.3333, 1.0, 0.1622], ["Ga", 0.1667, 0.1667, 0.1622], ["Ga", 0.3333, 0.5, 0.1622], ["Ga", 0.5, 0.8333, 0.1622], ["Ga", 0.5, 0.3333, 0.1622], ["Ga", 0.6667, 0.6667, 0.1622], ["Ga", 0.8333, 1.0, 0.1622], ["Ga", 0.6667, 0.1667, 0.1622], ["Ga", 0.8333, 0.5, 0.1622], ["Ga", 0.0, 0.8333, 0.1622], ["Ga", 1.0, 0.3333, 0.1622], ["N", 0.0, 0.5, 0.1755], ["N", 0.1667, 0.8333, 0.1755], ["N", 0.0, 0.0, 0.1755], ["N", 0.1667, 0.3333, 0.1755], ["N", 0.3333, 0.6667, 0.1755], ["N", 0.3333, 0.1667, 0.1755], ["N", 0.5, 0.5, 0.1755], ["N", 0.6667, 0.8333, 0.1755], ["N", 0.5, 0.0, 0.1755], ["N", 0.6667, 0.3333, 0.1755], ["N", 0.8333, 0.6667, 0.1755], ["N", 0.8333, 0.1667, 0.1755], ["Ga", 0.0, 0.5, 0.2163], ["Ga", 0.1667, 0.8333, 0.2163], ["Ga", 0.0, 0.0, 0.2163], ["Ga", 0.1667, 0.3333, 0.2163], ["Ga", 0.3333, 0.6667, 0.2163], ["Ga", 0.3333, 0.1667, 0.2163], ["Ga", 0.5, 0.5, 0.2163], ["Ga", 0.6667, 0.8333, 0.2163], ["Ga", 0.5, 0.0, 0.2163], ["Ga", 0.6667, 0.3333, 0.2163], ["Ga", 0.8333, 0.6667, 0.2163], ["Ga", 0.8333, 0.1667, 0.2163], ["N", 0.1667, 0.6667, 0.2296], ["N", 0.3333, 1.0, 0.2296], ["N", 0.1667, 0.1667, 0.2296], ["N", 0.3333, 0.5, 0.2296], ["N", 0.5, 0.8333, 0.2296], ["N", 0.5, 0.3333, 0.2296], ["N", 0.6667, 0.6667, 0.2296], ["N", 0.8333, 1.0, 0.2296], ["N", 0.6667, 0.1667, 0.2296], ["N", 0.8333, 0.5, 0.2296], ["N", 0.0, 0.8333, 0.2296], ["N", 1.0, 0.3333, 0.2296], ["H", 0.3333, 1.0, 0.2508], ["H", 0.1667, 0.1667, 0.2508], ["H", 0.3333, 0.5, 0.2508], ["H", 0.5, 0.8333, 0.2508], ["H", 0.6667, 0.6667, 0.2508], ["H", 0.6667, 0.1667, 0.2508], ["H", 0.8333, 0.5, 0.2508], ["H", 0.0, 0.8333, 0.2508], ["H", 1.0, 0.3333, 0.2508], ["Al", 0.3413, 0.3831, 0.8054], ["N", 0.0364, 0.89, 0.786], ["O", 0.0145, 0.0137, 0.9616], ["O", 0.3543, 0.3158, 0.6645], ["Sn", 0.499, 0.8848, 0.8859], ["Al", 0.2922, 0.8152, 0.6336], ["O", 0.9982, 0.1686, 0.919], ["O", 0.3891, 0.6101, 0.7363], ["Al", 0.8312, 0.3713, 0.8442], ["O", 0.6638, 0.3193, 0.9646], ["Al", 0.9801, 0.606, 0.6942], ["O", 0.914, 0.1219, 0.7694], ["Al", 0.6997, 0.6828, 0.9472], ["O", 0.4374, 0.765, 0.9189], ["O", 0.6058, 0.5243, 0.7194], ["O", 0.7561, 0.0706, 0.8092], ["O", 0.3325, 0.9065, 0.6648], ["N", 0.3216, 0.5534, 0.6726], ["O", 0.9829, 0.014, 0.7232], ["N", 0.1678, 0.351, 0.9594], ["Al", 0.9312, 0.2849, 0.6987], ["Sn", 0.5438, 0.6756, 0.7879], ["Al", 0.6538, 0.4822, 0.8064], ["Al", 0.6737, 0.1757, 0.9486], ["Sn", 0.8947, 0.4379, 0.7705], ["O", 0.0356, 0.723, 0.6659], ["O", 0.8892, 0.8484, 0.6833], ["N", 0.4716, 0.3434, 0.8234], ["O", 0.3012, 0.2737, 0.9095], ["O", 0.6263, 0.6218, 0.6685], ["O", 0.8409, 0.6614, 0.9643], ["N", 0.5091, 0.0024, 0.9595], ["N", 0.5939, 0.8552, 0.7689], ["N", 0.7557, 0.4951, 0.8403], ["N", 0.1592, 0.3003, 0.6228], ["Sn", 0.2277, 0.5354, 0.7102], ["N", 0.6324, 0.2156, 0.8525], ["O", 0.3816, 0.7272, 0.862], ["Al", 0.4481, 0.1699, 0.8336], ["O", 0.8523, 0.8254, 0.9259], ["Sn", 0.6019, 0.1702, 0.7132], ["O", 0.4227, 0.1479, 0.6886], ["N", 0.0178, 0.8583, 0.7642], ["N", 0.929, 0.2194, 0.8557], ["O", 0.0195, 0.2766, 0.6677], ["O", 0.0654, 0.3537, 0.7253], ["Al", 0.2479, 0.9582, 0.8817], ["O", 0.4679, 0.9541, 0.62], ["N", 0.8626, 0.6378, 0.851], ["O", 0.6151, 0.1365, 0.6591], ["O", 0.7134, 0.2756, 0.9166], ["Al", 0.5735, 0.205, 0.7759], ["O", 0.1611, 0.7741, 0.8794], ["O", 0.6867, 0.8158, 0.7105], ["N", 0.8305, 0.1672, 0.9585], ["O", 0.6827, 0.3658, 0.6227], ["O", 0.8886, 0.6784, 0.7149], ["Sn", 0.7508, 0.7345, 0.8482], ["O", 0.3016, 0.0499, 0.8512], ["O", 0.2899, 0.6628, 0.6217], ["Sn", 0.4534, 0.3753, 0.7385], ["N", 0.2595, 0.254, 0.724], ["Al", 0.0607, 0.6026, 0.895], ["O", 0.8291, 0.7114, 0.6224], ["N", 0.1573, 0.6691, 0.7095], ["O", 0.6725, 0.1446, 0.7592], ["Sn", 0.659, 0.0015, 0.6394], ["O", 0.6851, 0.3892, 0.7808], ["Sn", 0.2913, 0.5355, 0.932], ["Al", 0.5012, 0.8276, 0.952], ["Al", 0.2739, 0.8534, 0.7004], ["O", 0.506, 0.5375, 0.6234], ["Al", 0.2596, 0.1265, 0.6986], ["O", 0.3437, 0.6799, 0.9648], ["N", 0.4302, 0.0251, 0.8999], ["O", 0.6472, 0.827, 0.6214], ["Al", 0.0061, 0.814, 0.9347], ["Sn", 0.4744, 0.4627, 0.907], ["N", 0.8262, 0.1744, 0.622], ["Sn", 0.0124, 0.8656, 0.6468], ["Sn", 0.525, 0.8095, 0.73], ["N", 0.1637, 0.2733, 0.7914], ["O", 0.9547, 0.4533, 0.9603], ["O", 0.2373, 0.4242, 0.8601], ["O", 0.4712, 0.2087, 0.7486], ["Sn", 0.8149, 0.3401, 0.6452], ["O", 0.1585, 0.9642, 0.915], ["O", 0.7149, 0.9948, 0.9028], ["Sn", 0.8025, 0.4811, 0.9391], ["Al", 0.8089, 0.0428, 0.869], ["Al", 0.5832, 0.2089, 0.8893], ["O", 0.0042, 0.475, 0.624], ["O", 0.6757, 0.5459, 0.922], ["Al", 0.2313, 0.1915, 0.6411], ["Al", 0.9992, 0.3252, 0.9412], ["Al", 0.8386, 0.9794, 0.6984], ["O", 0.8107, 0.117, 0.7097], ["N", 0.0255, 0.0275, 0.6238], ["Al", 0.3864, 0.5797, 0.8525], ["O", 0.1605, 0.8393, 0.619], ["Al", 0.5762, 0.4291, 0.8557], ["Al", 0.0022, 0.8672, 0.7138], ["O", 0.155, 0.8405, 0.9599], ["O", 0.5328, 0.335, 0.8866], ["Sn", 0.0658, 0.6776, 0.8375], ["N", 0.9048, 0.3674, 0.8085], ["Sn", 0.1662, 0.4636, 0.6437], ["N", 0.6981, 0.669, 0.807], ["N", 0.6678, 0.8334, 0.9601], ["Al", 0.7253, 0.6732, 0.7006], ["O", 0.3192, 0.1479, 0.9608], ["O", 0.3527, 0.1432, 0.625], ["O", 0.1547, 0.0611, 0.6684], ["N", 0.9952, 0.4951, 0.8636], ["O", 0.1858, 0.943, 0.7127], ["Al", 0.7339, 0.0398, 0.7734], ["Al", 0.6678, 0.6851, 0.6343], ["N", 0.1004, 0.4658, 0.9117], ["Sn", 0.9781, 0.2309, 0.8124], ["O", 0.4514, 0.9239, 0.7144], ["Al", 0.0736, 0.3825, 0.8728], ["Al", 0.4344, 0.0945, 0.6543], ["O", 0.6297, 0.9636, 0.8537], ["Al", 0.9649, 0.1455, 0.6402], ["O", 0.5068, 0.0986, 0.8061], ["N", 0.5481, 0.5775, 0.8668], ["O", 0.8135, 0.0079, 0.6621], ["Sn", 0.0939, 0.2034, 0.7497], ["Sn", 0.1691, 0.1811, 0.9389], ["Sn", 0.8325, 0.9962, 0.937], ["Al", 0.6327, 0.0837, 0.8291], ["O", 0.8616, 0.9257, 0.8597], ["O", 0.9672, 0.6445, 0.9197], ["O", 0.3855, 0.5629, 0.8149], ["O", 0.4625, 0.4665, 0.7751], ["N", 0.8871, 0.4157, 0.6842], ["Al", 0.4449, 0.4916, 0.6606], ["O", 0.5372, 0.5479, 0.963], ["Sn", 0.3328, 0.9937, 0.9401]]}, "definitions": "The barrier for holes is the channel's valence edge less the insulator's, and that for electrons is the insulator's conduction edge less the channel's. By our own rule, the glass's valence edge passes over one filled level for every 20 anions, which in oxides usually puts it 0.2 to 0.7 eV under the highest, and with nitrogen can put it further. Its conduction edge passes over up to as many empty levels that are spread over fewer than ten atoms.", "notes_on_the_results": {"known_limit": "Against 12 measured cases on GaN and SiC, ten of this method's conduction edges were within about 0.8 eV, as often high as low. MgO's was about 3 eV too low, and that of an oxide of Al and Ti 1.5 eV too high. So a change in the barrier for electrons between insulators was no better than predicting none. ", "why_null": "Most of this design's stacks have no gap, so charge can cross their interfaces and pin the line-up. The mean barriers are left null, as are those of each stack with no gap."}, "run_times": ["r²SCAN and HSE06 on the channel's crystal (4 atoms): 11 s on 16 vCPUs (Intel Xeon).", "melt, quench and vibrations of the glass with PET-MAD, 6 runs (124 atoms): 1,227 to 1,915 s each on 4 vCPUs (AMD EPYC, Intel Xeon).", "r²SCAN relaxation of the glass in the DFT code, 6 runs (124 atoms): 236 to 917 s each on 16 vCPUs (Intel Xeon).", "levels of the glass in the DFT code, once with HSE06 and twice with dielectric-dependent PBE0, 6 runs (124 atoms): 393 to 1,036 s each on 16 vCPUs (Intel Xeon).", "melt and quench of the insulator on the channel with PET-MAD, 10 runs (307 atoms): 857 to 1,522 s each on 16 vCPUs (AMD EPYC, Intel Xeon).", "r²SCAN relaxation of the stack in the DFT code, 10 runs (397 atoms): 455 to 1,430 s each on 16 vCPUs (Intel Xeon)."]}